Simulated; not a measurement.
{"formula": "Sr8Pt2Au", "space_group": "C2/m", "property": "orbital make-up of the electronic states", "method": {"name": "r²SCAN, with Löwdin's projections of the states", "program": "our DFT code", "known_error": "In our tests on 61 crystals, our DFT code and VASP agreed within 0.05 eV on a centre and 1 point on a share nine times in ten, but another choice of orbitals often changes a share by 10 to 60% of itself, and typically moves a centre by 0.1 eV, or by 0.3 for an early metal's d and 0.7 for a metal's p."}, "notes": ["Our DFT code projects the states on free atoms' orbitals, made orthogonal by Löwdin's method, and our own script averages over energy, so counts and shares are approximate.", "A shell's centre is the mean energy of the middle 80% of its filled states, over all its element's atoms, and its marks are the means around their 10% and 90% points. Its count includes its share of the bonds, so a formally empty shell has one too.", "Energies are from the Fermi level, and states are counted down to −12 eV. A shell may have gaps between its marks, so its centre is a mean and needn't be a level. Weight in a distant band can pull a mark far out, and the centre too.", "Densities of states are of both spins, and are converged to about 5%, except beside narrow peaks and in dips. Those at the Fermi level are averaged over about 0.1 eV, so beside a steep edge they take in its tail.", "The rest of the states lies in shells that aren't named, such as most elements' outer s, or in no orbital, as between the atoms. Most metals' empty p shells aren't projected on, so their neighbours' counts and shares take in part of that weight.", "The empty d shell of Sr is projected on for the shares, and not for the counts.", "The d shell of Sr is wide enough to take in part of the neighbours' states, so its weight at the Fermi level can be too high.", "These states are calculated without spin–orbit coupling, which would split Au 5d and Pt 5d."], "structure": {"cell": {"a": 13.238, "b": 9.5, "c": 7.491, "beta": 107.1}, "sites": [["Sr", "4i", 0.1414, 0, 0.7454], ["Sr", "4i", 0.4256, 0, 0.2453], ["Sr", "8j", 0.1504, 0.209, 0.2678], ["Pt", "4i", 0.3098, 0, 0.5421], ["Au", "2a", 0, 0, 0]], "relaxed_in": "r²SCAN", "starting_structure": "a calculated one from the Alexandria database"}, "values": {"filled_shells": {"Pt 5d": {"electrons_per_atom": 9.6, "centre_eV": -2.93, "lower_mark_eV": -3.0, "upper_mark_eV": -2.8}, "Au 5d": {"electrons_per_atom": 9.9, "centre_eV": -5.06, "lower_mark_eV": -5.2, "upper_mark_eV": -5.0}}, "states_at_the_fermi_level_per_eV_per_atom": 0.63, "mean_states_per_eV_per_atom_in_ranges_from_the_fermi_level": {"−1.5 to 0 eV": 0.54, "−0.3 to 0 eV": 0.53, "0 to 0.3 eV": 0.7, "0 to 1.5 eV": 1.05}, "shares_at_the_fermi_level_percent": {"Sr 4d": 70, "Pt 5d": 2, "the rest": 28}, "states_at_the_fermi_level_per_eV_per_atom_of_its_element": {"Sr 4d": 0.6, "Pt 5d": 0.074, "Au 5d": 0.024}}, "ground_state": {"method": "r²SCAN", "program": "our DFT code", "energy_above_hull_meV_per_atom": 34, "magnetic_order": "none"}, "notes_on_the_results": {"notes": ["Within 1.5 eV of the Fermi level the density of states, per eV and atom and averaged over about 0.1 eV, is highest (1.31) at +1.15 eV. Within 1.5 eV of the Fermi level it is lowest (0.29) at −0.95 eV."]}, "run_times": {"this_property": ["Our DFT code, r²SCAN single point with density of states, 2 runs (11 atoms, 5×5×5 k-mesh, 9×9×9 k-mesh for the density of states): 73 to 88 s each on 16 vCPUs (Intel Xeon).", "Of these, the runs added for the analysis of the shells (methods run: r²SCAN) used 23 vCPU-minutes.", "Of these, the runs added for the analysis of the Fermi level (methods run: r²SCAN) used 19 vCPU-minutes.", "A calculation may also rest on runs that weren't added for it."]}}